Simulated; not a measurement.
{"formula": "SnVO4", "space_group": "I4_1md", "property": "band gap and magnetic moments under pressure", "method": {"name": "r²SCAN+U (U = 1 eV on V), from cells of slightly less and more volume with the shape and atoms relaxed, at 0 K", "program": "dft", "known_error": "In our tests of r²SCAN on nine mostly stiff crystals without moments, the gap's dE/d ln V was on average 1.0 eV from the measured one and its dE/dP 7 meV per GPa, though a soft crystal's error per GPa can be many times that, and those tests say nothing of a magnet's slopes."}, "notes": ["The slopes leave out spin–orbit coupling, which can change them.", "The remaining notes are on the crystal's structure and ground state.", "r²SCAN+U can choose the wrong magnetic order, or give one to a crystal that really has none.", "A U can give moments to a compound with one d electron that really has none, as it does the metal SrVO₃, and VO₂, whose ions really pair."], "caution": "Some of these results are doubtful; see the notes after them.", "structure": {"cell": {"a": 6.512, "c": 6.206}, "sites": [["Sn", "4a", 0, 0, 0], ["V", "4a", 0, 0, 0.4977], ["O", "8b", 0, 0.1907, 0.2625], ["O", "8b", 0, 0.2028, 0.7421]], "relaxed_in": "r²SCAN+U (U = 1 eV on V)", "starting_structure": "a calculated one from the Alexandria database"}, "values": {"gap_slope_with_pressure_meV_per_GPa": null, "gap_slope_with_log_volume_eV": null, "least_direct_gap_slope_with_log_volume_eV": null, "log_moment_slope_with_log_volume": 0.69, "hydrostatic_bulk_modulus_GPa": 223}, "ground_state": {"method": "r²SCAN+U", "program": "dft", "energy_above_hull_meV_per_atom": 37, "band_gap_eV": 1.23, "band_gap_with_spin_orbit_eV": 1.23, "magnetic_order": "antiferromagnetic"}, "notes_on_the_results": {"notes": ["With 2% less and more volume (steps of 0.02 in ln V), and the shape and atoms relaxed, in the same magnetic order, the pressure changes by +4.79 and −4.13 GPa, which is a bulk modulus of 223 GPa. Each 1% of volume changes a by 0.40%, as a mean over directions in its plane, and c by 0.21%.", "The r²SCAN+U gap changes by −11 meV when squeezed and by +35 meV when stretched. Those make no single slope. The squeezed side alone gives a dE/d ln V of 0.54 eV and the stretched side 1.76, and neither counts as a result.", "The least direct gap changes by −12 meV when squeezed and by +29 meV when stretched. Those make no single slope. The squeezed side alone gives a dE/d ln V of 0.59 eV and the stretched side 1.43, and neither counts as a result.", "The integral of the spin density's size, which is 0.20 μB per atom, changes by −1.23% when squeezed and by +1.51% when stretched, so d ln m/d ln V is 0.69.", "The remaining notes are on the crystal's structure and ground state.", "Another structure of this formula, one from the Materials Project in space group Cmmm, lies 13 meV per atom below the crystal."]}, "run_times": {"this_property": ["r²SCAN+U relaxation in a fixed cell, 9 runs (24 atoms, 144 k-points, spin-polarised): from 2.3 min (5 steps) to 8.6 min (11 steps) on 16 vCPUs, summing to 50 min.", "r²SCAN+U single point with band energies, 3 runs (24 atoms, 144 k-points, bands at 54 k-points, spin-polarised): 52 s to 1.8 min each on 16 vCPUs, summing to 3.8 min.", "Together these used 14 vCPU-hours."]}}